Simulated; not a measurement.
{"formula": "Rb2Li3AlO4", "space_group": "Ibam", "property": "electric field gradients and quadrupole couplings", "method": {"name": "r²SCAN", "program": "dft", "known_error": "In our tests on 74 crystals, 83 quadrupole couplings of various elements lay typically 10% from the measured ones, and within 25% four times in five, though small ones can be far off."}, "notes": ["The gradients are for atoms at rest. Vzz is the tensor's principal value of largest size. A coupling is the size of eQVzz/h, for the isotope's tabulated quadrupole moment Q (Stone, IAEA, INDC(NDS)-0833, 2021). A site's number counts its element's sites in the structure's order.", "The remaining notes are on the crystal's structure and ground state.", "The gap in r²SCAN is typically 20 to 30% too narrow, by our tests."], "structure": {"cell": {"a": 4.848, "b": 9.602, "c": 11.352}, "sites": [["Rb", "8j", 0.2311, 0.1298, 0], ["Li", "4a", 0, 0, 0.25], ["Li", "8g", 0, 0.239, 0.25], ["Al", "4b", 0.5, 0, 0.25], ["O", "16k", 0.225, 0.3857, 0.1726]], "relaxed_in": "r²SCAN", "starting_structure": "a guess, made by putting other elements into another crystal's structure, and relaxing or resizing it with learned potentials"}, "values": {"sites": {"Rb": {"Vzz_1e21_V_per_m2": -2.42, "asymmetry": 0.63, "isotope": "87Rb", "quadrupole_coupling_size_MHz": 7.82, "highest_NQR_line_MHz": 4.16}, "Li1": {"Vzz_1e21_V_per_m2": -0.063, "asymmetry": 0.79, "isotope": "7Li", "quadrupole_coupling_size_MHz": 0.061, "highest_NQR_line_MHz": 0.034}, "Li2": {"Vzz_1e21_V_per_m2": 0.148, "asymmetry": 0.2, "isotope": "7Li", "quadrupole_coupling_size_MHz": 0.143, "highest_NQR_line_MHz": 0.072}, "Al": {"Vzz_1e21_V_per_m2": 2.1, "asymmetry": 0.02, "Vzz_axis": "along c", "isotope": "27Al", "quadrupole_coupling_size_MHz": 7.45, "highest_NQR_line_MHz": 2.24}, "O": {"Vzz_1e21_V_per_m2": 1.65, "asymmetry": 0.69, "isotope": "17O", "quadrupole_coupling_size_MHz": 1.02, "highest_NQR_line_MHz": 0.285}}}, "ground_state": {"method": "r²SCAN", "program": "dft", "energy_above_hull_meV_per_atom": 0, "magnetic_order": "none"}, "notes_on_the_results": {"notes": ["By Löwdin's projections, Al's p orbital along the axis of Vzz holds 0.50 electrons, and the two across it 0.49 each on average. These counts move charge from anions to cations, so they compare only between sites with like neighbours, and to about 0.03 electron. In our tests an imbalance of under 0.2 electron followed the gradient poorly."]}, "run_times": {"this_property": ["r²SCAN single point with electric field gradients (20 atoms, 144 k-points): 9 s on 4 vCPUs (AMD EPYC).", "r²SCAN single point (20 atoms, 144 k-points): 11 s on 4 vCPUs (AMD EPYC).", "Together these used 80 vCPU-seconds."]}}